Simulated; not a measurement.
{"formula": "Li4Fe3GaO8", "space_group": "R-3m", "property": "refractive index and optical absorption", "method": {"name": "r²SCAN+U by independent particles, moved to HSE06's gap, without excitons, local fields, phonons or spin–orbit coupling", "program": "dft", "known_error": "We have no test on magnets, and in our tests on 54 other crystals with direct gaps over 1.2 eV, it missed the refractive index measured below the gap by 3% on average."}, "notes": ["In a magnet one shift for all transitions is crude, and those within an ion's own shell, which colour many such crystals, are missing.", "The onsets share the error of HSE06's gap. In our tests on 44 magnetic insulators of 3d metals, HSE06 missed the measured gap, mostly an edge of absorption, by 0.7 eV on average, and was usually too wide.", "The remaining notes are on the crystal's structure and ground state.", "In our tests on oxides, the gap in r²SCAN with a U missed measured ones by 0.5 eV on average, and was about as often too wide as too narrow.", "r²SCAN+U can choose the wrong magnetic order, or give one to a crystal that really has none."], "structure": {"cell": {"a": 5.891, "c": 14.477}, "sites": [["Li", "3a", 0, 0, 0], ["Li", "9e", 0.5, 0, 0], ["Fe", "9d", 0.5, 0, 0.5], ["Ga", "3b", 0, 0, 0.5], ["O", "6c", 0, 0, 0.2437], ["O", "18h", 0.1643, 0.8357, 0.576]], "relaxed_in": "r²SCAN+U (U = 2.5 eV on Fe)", "starting_structure": "a calculated one, made by putting other elements into a structure from the Materials Project or the Crystallography Open Database and relaxing it with the learned potential PET-OMat"}, "values": {"refractive_index_at_long_wavelengths": 2.02, "electronic_permittivity": 4.07, "refractive_index_at_589_nm": 2.08, "refractive_index_at_589_nm_by_polarisation": {"across c": 2.14, "along c": 1.97}, "birefringence_at_long_wavelengths": 0.142, "birefringence_at_589_nm": 0.169, "abbe_number": 20, "onset_of_direct_absorption_at_1_per_μm_eV": 3.77, "onset_above_band_gap_eV": 0.81, "onset_of_direct_absorption_at_10_per_μm_eV": 4.08, "direct_absorption_at_589_nm_per_μm": 0, "efficiency_of_an_ideal_solar_cell_0.5_μm_thick_by_direct_absorption_percent": 1.0}, "ground_state": {"method": "r²SCAN+U", "program": "dft", "energy_above_hull_meV_per_atom": 35, "magnetic_order": "antiferromagnetic"}, "notes_on_the_results": {"notes": ["Every transition is moved up by 0.97 eV, which makes the least direct gap 2.96 eV, as in HSE06. That is also its band gap. The calculated cell, of 32 atoms, is nearly 8 copies of a smaller one, whose bands it folds together, so the least direct gap here may be an indirect gap of that smaller cell.", "The transition across r²SCAN+U's least direct gap is forbidden or nearly so: its Kane energy 2|p|²/m is under 0.01 eV. The first transition at that point whose mean Kane energy is 1 eV or more lies 0.84 eV higher.", "Direct absorption that is under 1 per μm, but can still matter in a thick piece, begins at the least direct gap of 2.96 eV.", "The polarisations' onsets lie close together: their spread, from where one reaches 1 per μm to where all do, is 0.04 eV.", "Up to 10 eV, the mean ε₂, smoothed by 0.1 eV, has peaks of 2.8 at 4.6 eV, 5.0 at 6.0 eV and 4.4 at 7.0 eV.", "Sunlight (AM1.5G) offers 2.1 mA/cm² above the band gap of 2.96 eV, of which a film 500 nm thick on a mirror, with no reflection at its front, absorbs 0.4. With only the radiative loss of a perfect absorber with that gap, a film's efficiency would be 1.0%."]}, "run_times": {"this_property": ["HSE06 single point with band energies (32 atoms, 36 k-points, bands at 2 k-points, spin-polarised): 58 s on 16 vCPUs (AMD EPYC).", "r²SCAN+U single point with independent-particle optics (32 atoms, 200 k-points, 225 bands, k·p interpolation between the k-points, spin-polarised): 2.3 min on 16 vCPUs (Intel Xeon).", "r²SCAN+U single point with independent-particle optics (32 atoms, 200 k-points, 1 k-point for the optics, 71 empty bands, spin-polarised): 69 s on 16 vCPUs (Intel Xeon).", "Together these used 71 vCPU-minutes."]}}